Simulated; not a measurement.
{"formula": "Li2Ag2MgCl6", "space_group": "C2/m", "property": "effective masses", "method": {"name": "r²SCAN without spin–orbit coupling or phonons, as the bare bands' conductivity masses, averaged over each edge's carriers at 300 K", "program": "The DFT code and BoltzTraP2 26.3.1", "known_error": "In our tests against HSE06 with spin–orbit coupling, r²SCAN's mean masses were 8% off for the electrons of 12 semiconductors and 13% off for the holes of nine, which were mostly too light."}, "notes": ["A carrier's mass is the harmonic mean over directions.", "The distance to the next band is the least at one k-point, among the states within 0.1 eV of the edge.", "Coordinates of k are in the reciprocal axes of the conventional cell.", "The remaining notes are on the crystal's structure and ground state.", "r²SCAN puts Cu's and Ag's filled d levels too high, so such a compound's gap is typically 1 to 2 eV too narrow, and can close."], "values": {"electron_mass_mₑ": 0.44, "electron_masses_by_direction_mₑ": {"at 9° from the normal to the ab plane": 0.37, "along b": 0.46, "at 9° from a": 0.51}, "electron_density_of_states_mass_mₑ": 0.44, "effective_density_of_conduction_states_at_300_K_per_cm3": 7.2e+18, "conduction_bottom_at": "Γ", "distance_to_the_next_conduction_band_eV": 1.82, "hole_mass_mₑ": 2.5, "hole_masses_by_direction_mₑ": {"at 12° from c": 1.3, "along b": 4.5, "at 12° from the normal to the bc plane": 5.2}, "hole_density_of_states_mass_mₑ": 7.1, "effective_density_of_valence_states_at_300_K_per_cm3": 4.8e+20, "valence_top_at": "zone-boundary point k = (0, 1, 0)", "distance_to_the_next_valence_band_eV": 0.04}, "structure": {"cell": {"a": 6.43, "b": 11.056, "c": 6.694, "beta": 108.09}, "sites": [["Li", "4g", 0, 0.3318, 0], ["Ag", "4h", 0, 0.1672, 0.5], ["Mg", "2a", 0, 0, 0], ["Cl", "4i", 0.2531, 0, 0.7839], ["Cl", "8j", 0.2304, 0.1648, 0.2232]], "relaxed_in": "r²SCAN", "starting_structure": "a calculated one from the Alexandria database"}, "ground_state": {"method": "r²SCAN", "program": "dft", "energy_above_hull_meV_per_atom": 21, "magnetic_order": "none"}, "run_times": {"this_property": ["r²SCAN single point with band energies, 2 runs (11 atoms, 36 k-points): 11 s (bands at 1 k-point) and 25 s (bands at 77 k-points) on 4 vCPUs (Intel Xeon).", "r²SCAN single point with band energies, 4 runs (11 atoms, 36 k-points): from 6 s (bands at 299 k-points) to 25 s (bands at 320 k-points) on 16 vCPUs, summing to 53 s.", "BoltzTraP2, band interpolation and Boltzmann transport (11 atoms, 5 bands, 596 irreducible k-points): 11 s on 4 vCPUs (AMD EPYC).", "Together these used 17 vCPU-minutes."]}}